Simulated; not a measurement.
{"formula": "GdV2O4", "space_group": "C2", "property": "altermagnetism and spin splitting", "method": {"name": "r²SCAN+U (U = 1 eV on V)", "program": "dft", "known_error": "Its classing of a given order agreed with a second analysis for all 137 antiferromagnets in our tests, so it is as sure as the calculated order and structure."}, "notes": ["These values belong to the calculated collinear order, which may well not be the real one, and another order would have others.", "The remaining notes are on the crystal's structure and ground state.", "In our tests on oxides, the gap in r²SCAN with a U missed measured ones by 0.5 eV on average, and was about as often too wide as too narrow.", "r²SCAN+U can choose the wrong magnetic order, or give one to a crystal that really has none.", "With a U, an order of the d orbitals can distort a crystal far more than it really does."], "caution": "The crystal's structure or ground state is in some doubt; see the notes after the results.", "structure": {"cell": {"a": 9.51, "b": 6.943, "c": 6.81, "beta": 134.21}, "sites": [["Gd", "2a", 0, 0, 0], ["Gd", "2b", 0, 0.2473, 0.5], ["V", "4c", 0.0063, 0.6254, 0.7544], ["V", "4c", 0.2478, 0.8696, 0.7538], ["O", "4c", 0.0019, 0.3365, 0.1851], ["O", "4c", 0.0021, 0.9128, 0.3186], ["O", "4c", 0.1827, 0.5818, 0.681], ["O", "4c", 0.1831, 0.6585, 0.1854]], "relaxed_in": "r²SCAN+U (U = 1 eV on V)", "starting_structure": "a calculated one from the Open Quantum Materials Database"}, "values": {"is_altermagnet": false, "largest_spin_moment_within_a_sphere_μB": 6.83, "best_other_order_less_best_altermagnet_meV_per_magnetic_atom": -0.2}, "ground_state": {"method": "r²SCAN+U", "program": "dft", "energy_above_hull_meV_per_atom": 54, "magnetic_order": "antiferromagnetic"}, "notes_on_the_results": {"notes": ["In the calculated order, V spins are parallel out to 2.86 Å, and opposed in all of the V1–V2 pairs at 2.99 Å and in all at 3.01 Å. In the calculated order, Gd spins are opposed in half of the Gd1–Gd2 pairs at 3.81 Å and in half at 3.83 Å. An element's sites are numbered as they come in the structure. The real crystal's pattern can be another.", "It isn't an altermagnet, since a translation takes one spin's atoms to the other's, which makes the two spins' bands the same at every k-point. Of the orders that were searched, the best altermagnet lies within 1 meV per Gd or V atom of it, which is too close to rank.", "The remaining notes are on the crystal's structure and ground state.", "The crystal's structure is within 0.1 Å of space group Fddd.", "The crystal's relaxation began in space group I4_1/amd with 14 atoms in the primitive cell, and didn't keep that symmetry.", "Against the structure on which the magnetic orders were first compared, the lowest one's relaxation strains the crystal by up to 3.4% and shifts atoms by up to 0.05 Å."]}}